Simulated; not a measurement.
{"material": "amorphous Co₆₁P₂₁Ta₁₈", "nominal_atomic_percent": {"Co": 61.0, "P": 21.0, "Ta": 18.0}, "how_its_cells_were_made": "The learned potential PET-OMat-S 1.0 cooled 4 melts of about 100 atoms (starting temperature 2000 to 2300 K) at 22 to 26 K/ps, with its pressure corrected to DFT's, to 45% of their starting temperature, and then to 300 K in a few ps. VASP, in r²SCAN at one k-point, with collinear spin from a ferromagnetic start, then relaxed each glass's atoms and volume at 0 K. So fast a quench leaves more disorder than a real glass has, and the composition may really crystallise or unmix.", "cell": "Number 1 of 4. One cell's values scatter about the glass's.", "atoms_in_the_cell": {"Co": 61, "P": 21, "Ta": 18}, "structure": {"method": "A learned potential's quench, relaxed in r²SCAN by VASP.", "cubic_cell_side_angstrom": 10.595, "positions_angstrom": {"Co": [[4.75, 4.79, 7.71], [5.69, 5.24, 10.16], [3.53, 4.3, 5.46], [5.73, 5.49, 5.42], [2.98, 0.38, 6.58], [2.03, 7.4, 7.3], [4.15, 0.38, 8.87], [8.54, 0.27, 0.63], [10.02, 4.19, 7.97], [9.78, 1.57, 9.18], [1.75, 9.69, 8.11], [6.88, 2.46, 3.49], [6.51, 9.9, 8.82], [1.62, 6.15, 5.02], [4.98, 7.79, 5.07], [2.58, 0.51, 3.94], [2.8, 10.08, 10.56], [3.45, 2.21, 10.52], [6.54, 9.27, 3.83], [5.86, 2.77, 9.18], [0.92, 3.63, 2.05], [8.69, 8.72, 9.9], [1.62, 7.76, 3.15], [1.8, 9.6, 2.01], [0.08, 4.16, 5.67], [1.71, 1.17, 9.2], [8.67, 0.89, 4.31], [6.16, 6.88, 7.28], [9.99, 1.96, 6.31], [0.29, 9.98, 4.02], [5.12, 0.69, 3.12], [8.5, 6.98, 2.59], [2.92, 7.52, 0.98], [8.27, 4.79, 6.24], [7.45, 4.84, 3.85], [4.53, 10.05, 5.09], [8.82, 9.41, 2.82], [10.48, 9.13, 6.5], [6.44, 0.78, 5.17], [0.31, 10.06, 10.38], [10.18, 7.72, 4.33], [1.87, 2.46, 5.72], [6.49, 7.55, 9.41], [7.07, 2.38, 1.04], [4.81, 8.75, 10.42], [10.08, 5.3, 1.08], [8.3, 8.4, 7.61], [8.4, 6.22, 8.32], [1.4, 1.34, 1.24], [6.11, 6.9, 3.06], [1.52, 5.82, 2.11], [3.39, 4.83, 0.94], [8.14, 6.51, 0.15], [0.1, 7.83, 8.84], [8.09, 2.85, 7.85], [6.54, 9.21, 6.31], [3.94, 6.75, 9.07], [8.98, 3.28, 2.41], [5.67, 4.61, 2.11], [4.25, 1.94, 5.03], [1.57, 6.09, 10.16]], "P": [[5.26, 0.66, 6.98], [5.15, 3.27, 0.59], [0.98, 0.39, 5.77], [6.85, 4.72, 8.21], [5.01, 6.76, 1.09], [1.71, 4.17, 4.17], [7.54, 1.28, 9.45], [8.76, 9.41, 5.08], [2.27, 8.12, 9.53], [9.98, 9.98, 8.45], [0.88, 2.6, 7.73], [8.72, 3.12, 4.78], [3.41, 0.63, 1.79], [7.24, 0.45, 2.5], [5.25, 3.83, 4.08], [7.8, 5.06, 1.73], [10.01, 2.25, 0.85], [10.41, 10.49, 1.93], [3.36, 4.6, 9.42], [3.81, 6.41, 6.3], [10.18, 5.74, 9.5]], "Ta": [[10.39, 7.83, 1.11], [8.16, 0.48, 7.06], [7.65, 7.13, 5.11], [3.51, 2.57, 7.78], [6.21, 3.04, 6.28], [0.33, 1.99, 3.73], [1.9, 4.96, 7.41], [4.3, 8.89, 2.69], [3.76, 6.07, 3.46], [5.52, 0.53, 0.4], [10.22, 6.53, 6.59], [4.36, 8.8, 7.62], [2.34, 8.67, 5.25], [7.02, 8.65, 1.21], [9.99, 5.32, 3.69], [3.33, 2.94, 2.72], [1.11, 3.55, 10.08], [8.44, 3.9, 10.13]]}}, "density": {"method": "The volume that VASP's r²SCAN gave after the learned potential's quench.", "known_error": "Against 31 measured amorphous metals it was 3% high on average, and its root-mean-square error in a change was 9%.", "g_per_cm3": 10.5}}